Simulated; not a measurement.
{"material": "A free film of brookite (Pbca) TiO2 with (001) faces, 6 layers of cations thick, at its crystal's own lattice, with 7 × (H2O taken up) on each face of the cell", "series": ["A free film of brookite (Pbca) TiO2 with (001) faces, 6 layers of cations thick, at its crystal's own lattice, with both faces ended alike. What changes is the ending.", "A free film of brookite (Pbca) TiO2 with (001) faces, 6 layers of cations thick, at its crystal's own lattice, with n × (H2O taken up) on each face of the cell. What changes is the number n."], "method": "Plane-wave PAW DFT in VASP 6.6.1, with static nuclei and a 600 eV cutoff, on a neutral periodic film of Ti24O62H28 with 14 Å of vacuum and a dipole correction. It was cut from the crystal's r²SCAN+rVV10 structure (indexed on a cell of 9.167, 5.441 and 5.123 Å at 90.0°, 90.0° and 90.0°), with a face of 5.441 × 9.167 Å at 90.0°. Energies are on a 2×1 k-mesh that is shifted off Γ. Levels are on a 2×2 one with Γ, which can miss a band's edge, and so are HSE06's energies, as differences from r²SCAN+rVV10's. One-shot HSE06 is HSE06's energy and levels on r²SCAN+rVV10's orbitals, without self-consistency. There is no vibrational energy, substrate or electrode. The learned potential PET-MAD, with an electrostatic term of ours, relaxed 2385 arrangements of a face on 3 cuts of the crystal, with the inside held, and then 80 whole films. With its steps, r²SCAN+rVV10 relaxed 8 structures, and this is the lowest that keeps the phase. The others ended +0.09, +0.18, +0.19, +0.20, +1.10, +1.12 and +1.24 eV from it. No larger cell was searched, and no other phase unless the film fell into it. Every atom was free, with no symmetry. The other functionals' values are single points on that structure and on its crystal's. By our own marks, a film keeps its phase if at most a twentieth of its middle layers' bonds break, as few are new, and as vectors they lie within 0.35 Å of the crystal's on average. A bond that moves by over 1.2 Å counts as broken.", "known_errors": ["r²SCAN+rVV10's adsorption energies of water, with no vibrations, against 10 heats measured on oxides' powders: 39% off on average (our mark is 25%), and 10 are too large in size; the changes between them are 59% off (mark 50%), and 26 of 33 go the right way. This missed our marks.", "r²SCAN+rVV10's adsorption energies of water and ammonia, with no vibrations, against 6 from thermal desorption off single faces of TiO2 and MgO: 24% off on average (our mark is 25%), and 5 are too large in size; the changes between them are 40% off (mark 50%), and 6 of 6 go the right way. This met our marks.", "r²SCAN+rVV10's surface energies with water, against 7 measured on powders: 62% off on average (our mark is 25%), and 0 are too large in size; the changes between them are 92% off (mark 50%), and 13 of 17 go the right way. This missed our marks.", "The crystals' ionisation energies in HSE06, one-shot or self-consistent, against 9 from photoemission on oxides and GaN: 7% off on average (our mark is 10%), and 3 are too large in size; the changes between them are 71% off (mark 50%), and 24 of 27 go the right way. This missed our marks.", "A search with twice the effort, from another seed, found a lower form, by over 0.02 J/m², in 3 of 34 films with an ending or moved ions that keep their phase. The largest gain was 0.09 J/m², or 8% of their mean surface energy.", "The records give the forms so found, but a film with no such start may have missed as much.", "With hydrogen on the faces, the levels depend on which of several nearly tied arrangements is lowest. In 33 of our first 94 watered films with several forms, those within 0.1 eV of each other differed by over 0.5 eV in the vacuum's step, and by up to 1.9 eV, or 30% of an ionisation energy.", "In PBEsol, Quantum ESPRESSO's energies for each area differ from VASP's by 1.1% on average, in 82 of our bare films.", "On average over the 83 of our bare TiO2 films that had both, one-shot HSE06 differs from self-consistent HSE06 by 1.2% in the energy for each area, -0.04 eV (-0.4%) in the ionisation energy and +0.40 eV (+10.1%) in the gap.", "All these functionals put the anatase, brookite and α-PbO₂-type crystals under rutile, but calorimetry has the first two 27 and 7 meV per cation over it (Ranade et al., 2002), so comparisons of TiO2's phases are biased against rutile."], "doubts": ["Some of these results are doubtful; see the notes after them."], "thickness_at_the_crystal's_density_nm": 1.54, "r²SCAN+rVV10_phase": "Of the 72 bonds that its middle has as cut, it has broken 0, and it has made 0 new. As vectors they lie 0.03 Å from the crystal's. The coordination there is 5.8. So it keeps its phase.", "energies": {"about": "The film's energy over that of its crystal and the gases, for the area of its two faces, so it's their mean. The cell takes up 14 H2O, as free molecules at 0 K.", "surface_energy_J_per_m2": {"r²SCAN+rVV10": -0.998, "r²SCAN": -0.91, "PBEsol": -1.038, "LDA": -1.647, "one-shot HSE06": -0.678}, "the_compound's_usual_phase": "rutile (P4₂/mnm)", "the_film's_energy_over_that_phase's_crystal_and_the_gases_meV_per_cation": {"r²SCAN+rVV10": -274.7, "r²SCAN": -264.8, "PBEsol": -311.2, "LDA": -458.9, "one-shot HSE06": -218.6}, "its_own_crystal's_part_of_that_meV_per_cation": {"r²SCAN+rVV10": -15.8, "r²SCAN": -28.7, "PBEsol": -41.9, "LDA": -31.7, "one-shot HSE06": -42.7}, "coverage": "14.03 × (H2O taken up) per nm²", "energy_of_the_change_from_the_bare_film_eV": {"for": "each (H2O taken up)", "r²SCAN+rVV10": -1.028, "r²SCAN": -0.863, "PBEsol": -0.866, "LDA": -1.273, "one-shot HSE06": -0.653, "methods_agree_on_the_sign": "yes"}}, "r²SCAN+rVV10_stress": {"about": "The film's stress beyond its crystal's, as the mean of its two faces. It's positive where a face would shrink, and x is along the cell's first axis.", "surface_stress_N_per_m": {"xx": -0.71, "yy": -1.36, "xy": 0.0}}, "levels_eV": {"the_top's_vacuum_over_the_bottom's": {"r²SCAN+rVV10": 0.0, "r²SCAN": 0.0, "PBEsol": 0.0, "LDA": 0.0}, "about_the_edges": "Against the vacuum beside each face. The film's own edges are its last filled and first empty levels, wherever in the film they lie. The crystal's edges are those of the bulk, placed by the mean potential at the middle layers' cations, so they leave out surface states and confinement.", "the_film's_own_edges": {"r²SCAN+rVV10": {"top": {"ionisation_energy": 7.15, "electron_affinity": 4.41}, "bottom": {"ionisation_energy": 7.15, "electron_affinity": 4.41}, "gap": 2.74}, "one-shot HSE06": {"top": {"ionisation_energy": 7.85, "electron_affinity": 3.57}, "bottom": {"ionisation_energy": 7.85, "electron_affinity": 3.57}, "gap": 4.28}}, "the_crystal's_edges": {"r²SCAN+rVV10": {"top": {"ionisation_energy": 7.16, "electron_affinity": 4.45}, "bottom": {"ionisation_energy": 7.16, "electron_affinity": 4.44}, "gap": 2.72}, "one-shot HSE06": {"top": {"ionisation_energy": 7.85, "electron_affinity": 3.61}, "bottom": {"ionisation_energy": 7.85, "electron_affinity": 3.61}, "gap": 4.24}}, "change_in_the_crystal's_ionisation_energy_from_the_bare_film_as_the_faces'_mean": {"r²SCAN+rVV10": -1.67, "one-shot HSE06": -1.68, "methods_agree_on_the_sign": "yes"}}, "r²SCAN+rVV10_structure": {"about": "Coordinations are Hoppe's effective ones, with their weighted bond lengths. An anion's charge is Bader's, with its hydrogens'. A face's anions are those down to 1.2 Å under its outer layer of cations. As cut, each layer has cations at more than one height, and the spacings are between the layers' mean heights, not between single planes.", "space_group_within_0.05_A": "P2_1", "its_cut_leaves_two_like_faces": true, "the_crystal": {"coordination": 5.8, "bond_A": 1.943, "bader_charge_e": 2.35, "anions": ["16 O on 3 cations at 1.96 Å, -1.18 e"]}, "layers_of_cations_from_the_top": {"coordination": [5.4, 5.8, 5.8, 5.8, 5.8, 5.4], "bond_A": [1.926, 1.943, 1.943, 1.943, 1.943, 1.926], "bader_charge_e": [2.34, 2.35, 2.35, 2.35, 2.35, 2.34]}, "spacings_between_them_A": [2.584, 2.55, 2.559, 2.55, 2.583], "their_changes_from_the_crystal's_percent": [0.9, -0.4, -0.1, -0.4, 0.9], "each_face's_anions_and_any_foreign_ones_inside": {"top": ["3 O on 2 cations at 1.88 Å, -1.14 e", "4 O on 3 cations at 1.95 Å, -1.18 e", "1 OH on 1 cation at 1.93 Å, -0.62 e", "1 OH on 2 cations at 2.01 Å, -0.63 e", "3 OH2 on 0 cations, +0.01 e", "3 OH2 on 1 cation at 2.17 Å, +0.01 e"], "bottom": ["3 O on 2 cations at 1.88 Å, -1.14 e", "4 O on 3 cations at 1.95 Å, -1.18 e", "1 OH on 1 cation at 1.93 Å, -0.62 e", "1 OH on 2 cations at 2.01 Å, -0.63 e", "3 OH2 on 0 cations, +0.01 e", "3 OH2 on 1 cation at 2.17 Å, +0.01 e"]}, "cell_A": [[5.441, 0.0, 0.0], [0.0, 9.167, 0.0], [0.0, 0.0, 35.2]], "fractional_positions": {"O": "0.1370 0.1033 0.8006; 0.1265 0.8177 0.7748; 0.6172 0.7302 0.7659; 0.3930 0.2876 0.7523; 0.8631 0.2319 0.7514; 0.6238 0.9829 0.7270; 0.1292 0.5188 0.7257; 0.1346 0.9924 0.7112; 0.6309 0.5083 0.7094; 0.8447 0.7578 0.6855; 0.3510 0.7468 0.6841; 0.5877 0.2214 0.6794; 0.0917 0.2744 0.6781; 0.8549 0.0211 0.6549; 0.3510 0.4787 0.6542; 0.8550 0.5153 0.6374; 0.3536 0.9892 0.6370; 0.1019 0.7744 0.6141; 0.5997 0.7264 0.6134; 0.3834 0.2675 0.6037; 0.8813 0.2339 0.6035; 0.6448 0.0099 0.5828; 0.1424 0.4905 0.5825; 0.6453 0.5092 0.5631; 0.1459 0.9914 0.5631; 0.8846 0.7314 0.5418; 0.3849 0.7698 0.5414; 0.6049 0.2303 0.5311; 0.1058 0.2699 0.5310; 0.8458 0.0103 0.5097; 0.3464 0.4906 0.5096; 0.8464 0.5102 0.4904; 0.3458 0.9905 0.4903; 0.1051 0.7700 0.4690; 0.6057 0.7305 0.4690; 0.8847 0.2311 0.4585; 0.3847 0.2696 0.4582; 0.6460 0.0092 0.4369; 0.1451 0.4914 0.4368; 0.6422 0.5101 0.4174; 0.1451 0.9907 0.4173; 0.3814 0.7669 0.3965; 0.8830 0.7336 0.3963; 0.0998 0.2740 0.3866; 0.6018 0.2260 0.3860; 0.8540 0.0116 0.3630; 0.3546 0.4855 0.3626; 0.8510 0.5219 0.3459; 0.3549 0.9795 0.3450; 0.5916 0.7261 0.3219; 0.0878 0.7789 0.3207; 0.8508 0.2538 0.3159; 0.3448 0.2429 0.3146; 0.1305 0.4921 0.2906; 0.6349 0.0081 0.2888; 0.6290 0.4818 0.2744; 0.1240 0.0178 0.2730; 0.3627 0.7686 0.2486; 0.8927 0.7131 0.2477; 0.1174 0.2705 0.2342; 0.6267 0.1829 0.2252; 0.6363 0.8972 0.1994", "H": "0.1311 0.9975 0.7970; 0.2774 0.1362 0.7857; 0.9701 0.7680 0.7778; 0.4462 0.7377 0.7742; 0.9501 0.1795 0.7730; 0.3178 0.3573 0.7693; 0.6887 0.2518 0.7581; 0.1165 0.8655 0.7499; 0.6178 0.6522 0.7468; 0.6313 0.8964 0.7440; 0.9538 0.4995 0.7207; 0.4487 0.9960 0.7203; 0.1621 0.6139 0.7140; 0.7385 0.8333 0.6962; 0.2387 0.1673 0.3038; 0.6618 0.3867 0.2860; 0.9490 0.0046 0.2797; 0.4535 0.5011 0.2793; 0.1316 0.1044 0.2560; 0.1179 0.3484 0.2533; 0.6168 0.1352 0.2501; 0.1882 0.7488 0.2420; 0.8177 0.6433 0.2307; 0.4496 0.8210 0.2270; 0.9465 0.2629 0.2258; 0.4703 0.2327 0.2222; 0.7768 0.8644 0.2142; 0.6305 0.0030 0.2030", "Ti": "0.3990 0.3664 0.7016; 0.9045 0.1273 0.6996; 0.1243 0.8696 0.6641; 0.5877 0.6213 0.6636; 0.5982 0.1268 0.6283; 0.0919 0.3742 0.6280; 0.8969 0.6354 0.5899; 0.3995 0.8664 0.5890; 0.4014 0.3712 0.5568; 0.9031 0.1290 0.5562; 0.5933 0.6277 0.5163; 0.0907 0.8712 0.5162; 0.5908 0.1296 0.4838; 0.0931 0.3732 0.4837; 0.4028 0.8715 0.4438; 0.9015 0.6294 0.4432; 0.8998 0.1338 0.4111; 0.3967 0.3649 0.4100; 0.5919 0.6262 0.3720; 0.0985 0.8734 0.3716; 0.0875 0.3790 0.3365; 0.6246 0.1307 0.3359; 0.4048 0.8732 0.3004; 0.8989 0.6340 0.2984"}}, "notes_on_the_results": {"doubts": ["It lies on another cut of the crystal than the one that breaks the fewest bonds, on which it ended higher or left its phase. Like films may lie on either cut, and a difference between them can be mainly due to that.", "Some of its molecules are on no cation, and can turn at little cost, so its levels and the vacuum's step are those of just one of many nearly tied arrangements."]}, "run_times": ["a crystal's r²SCAN+rVV10 relaxation in VASP, with steps from PET-MAD (24 atoms): 976 s on 16 vCPUs (Intel Xeon).", "a search of the faces with the learned potential PET-MAD, 8 runs (72 to 114 atoms): 166 to 1,943 s each on 16 vCPUs (AMD EPYC, Intel Xeon).", "a film's r²SCAN+rVV10 relaxation in VASP, with steps from PET-MAD, 5 runs (72 atoms): 1,091 to 1,334 s each on 16 vCPUs (AMD EPYC).", "a film's r²SCAN+rVV10 relaxation in VASP, with steps from PET-MAD, 8 runs (114 atoms): 947 to 2,219 s each on 32 vCPUs (AMD EPYC, Intel Xeon).", "relaxations with the learned potential PET-MAD, 6 runs (72 to 114 atoms): 18 to 72 s each on 8 vCPUs (AMD EPYC, Intel Xeon).", "a film's single points in VASP, in r²SCAN+rVV10, r²SCAN, PBEsol and the LDA, with Bader's charges by critic2 (114 atoms): 1,836 s on 32 vCPUs (AMD EPYC).", "a film's one-shot HSE06 single point in VASP, after one in r²SCAN+rVV10, 2 runs (72 to 114 atoms): 1,292 to 3,427 s each on 32 vCPUs (AMD EPYC, Intel Xeon).", "a crystal's single points in VASP, in r²SCAN+rVV10, r²SCAN, PBEsol and the LDA, with Bader's charges by critic2, 2 runs (6 to 24 atoms): 170 to 580 s each on 8 vCPUs (AMD EPYC).", "a crystal's one-shot HSE06 single point in VASP, after one in r²SCAN+rVV10, 2 runs (24 atoms): 318 to 511 s each on 16 vCPUs (AMD EPYC).", "a crystal's single points in VASP, in r²SCAN+rVV10, r²SCAN, PBEsol and the LDA, with Bader's charges by critic2 (24 atoms): 640 s on 16 vCPUs (AMD EPYC).", "a crystal's r²SCAN+rVV10 relaxation in VASP, with steps from PET-MAD (6 atoms): 218 s on 8 vCPUs (AMD EPYC).", "a crystal's one-shot HSE06 single point in VASP, after one in r²SCAN+rVV10 (6 atoms): 351 s on 8 vCPUs (AMD EPYC).", "a film's single points in VASP, in r²SCAN+rVV10, r²SCAN, PBEsol and the LDA, with Bader's charges by critic2 (72 atoms): 2,976 s on 16 vCPUs (AMD EPYC).", "a molecule's r²SCAN+rVV10 relaxation in VASP, and its single points in the other functionals (3 atoms): 457 s on 16 vCPUs (AMD EPYC)."]}